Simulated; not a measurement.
{"formula": "Sc13Sn2", "space_group": "P-1", "property": "Mössbauer parameters", "of": {"nucleus": "119Sn"}, "method": {"name": "r²SCAN", "program": "dft", "known_error": "In our tests its isomer shifts missed 27 measured ones by 0.12 mm/s on average, and its splittings were typically a quarter off, and too large for tin(II)."}, "notes": ["The parameters are for atoms at rest. Velocities are for the γ ray of 23.87 keV. The splitting has the sign of eQVzz, for the excited level's tabulated quadrupole moment Q of −132 mb (Stone, IAEA, INDC(NDS)-0833, 2021).", "The hyperfine field rests on the calculated magnetic order, leaves out its orbital and dipolar parts, and isn't given as a value. At Sb in Pd₂MnSb it was 15% too large (Phys. Rev. C 13, OSTI 7362589).", "The isomer shift is against CaSnO₃ or SnO₂, from the density at the nucleus by a straight line that is fitted to the measured shifts of 27 sites. How well it ranks similar crystals hasn't been tested.", "Spin–orbit coupling is left out, which can move the gradients at and beside Sn. In our tests it moved some heavy elements' by next to nothing, and Bi's in Bi₂Se₃ by over half.", "The gradients are those of the magnetic state, whose order, uneven filling of the orbitals or slight distortion can give a site a gradient or an asymmetry that the structure's symmetry forbids."], "caution": "The crystal's structure or ground state is in some doubt; see the notes after the results.", "structure": {"cell": {"a": 6.27, "b": 7.887, "c": 8.153, "alpha": 67.34, "beta": 78.1, "gamma": 82.77}, "sites": [["Sc", "1a", 0, 0, 0], ["Sc", "2i", 0.1238, 0.4842, 0.7511], ["Sc", "2i", 0.206, 0.2182, 0.1596], ["Sc", "2i", 0.2679, 0.928, 0.5887], ["Sc", "2i", 0.3107, 0.6561, 0.9782], ["Sc", "2i", 0.3647, 0.4175, 0.3865], ["Sc", "2i", 0.4709, 0.1475, 0.7895], ["Sn", "2i", 0.0582, 0.7712, 0.3781]], "relaxed_in": "r²SCAN", "starting_structure": "a calculated one from the Alexandria database"}, "values": {"sites": {"Sn": {"isomer_shift_mm_per_s": 1.75, "quadrupole_splitting_mm_per_s": 0.35, "Vzz_1e21_V_per_m2": -4.03, "asymmetry": 0.46, "Vzz_axis": "at 56° to its shortest bond (to Sc)", "contact_hyperfine_field_T": null}}}, "ground_state": {"method": "r²SCAN", "program": "dft", "energy_above_hull_meV_per_atom": 78, "magnetic_order": "antiferromagnetic", "kind_of_order_is_decided_in_this_method": false}, "notes_on_the_results": {"notes": ["At Sn the calculation gives a contact hyperfine field of zero.", "By Löwdin's projections, Sn's valence shell holds 1.45 s and 3.58 p electrons, of which the p orbital along the axis of Vzz holds 1.21 electrons, and the two across it 1.18 each on average. These counts move charge from anions to cations, so they compare only between sites with like neighbours, and to about 0.03 electron. In our tests an imbalance of under 0.2 electron followed the gradient poorly. In a few test crystals an s electron was worth about +3.6 mm/s of shift, and a p electron −0.4.", "The remaining notes are on the crystal's structure and ground state.", "The magnetic order is undecided, since the lowest states are too close to rank with confidence. DFT often gives a metal weak moments that the real one lacks, so this one's may not be real."]}, "run_times": {"this_property": ["r²SCAN single point with electric field gradients, 2 runs (30 atoms, spin-polarised): 5.7 min (90 k-points) and 8.7 min (144 k-points) on 16 vCPUs (AMD EPYC).", "r²SCAN single point (30 atoms, 140 k-points, spin-polarised): 8.4 min on 16 vCPUs (AMD EPYC).", "Together these used 6.1 vCPU-hours."]}}